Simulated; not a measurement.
{"formula": "Sr4Hf3ZrO12", "space_group": "P-1", "property": "vacancy", "of": {"defect": "Hf vacancy", "site": ["Hf", "1b", 0, 0, 0.5], "charge": 0}, "method": {"name": "r²SCAN supercell, relaxed in a fixed cell", "program": "dft", "known_error": "In 25 pure metals the vacancy's energy was 0.3 eV from the measured one on average and up to 1.1 eV off, and five vacancies other than O's in compounds with a gap were 0.2 to 1.1 eV too low; no alloy or metallic compound was checked, and of magnetic compounds only two oxides, whose O vacancies were 0.3 and 0.9 eV too high."}, "notes": ["It is in a supercell of 80 atoms that repeats every 11.5 Å.", "In the compound the chemical potential of Hf is at most its element's, and wherever it is lower, the vacancy costs less by as much.", "Only the neutral defect was calculated, though in a crystal with a gap a charged one may cost less.", "An element's sites are numbered in the order in which the structure lists them.", "The values leave out spin–orbit coupling.", "The remaining notes are on the crystal's structure and ground state.", "The gap in r²SCAN is typically 20 to 30% too narrow, by our tests."], "values": {"formation_energy_with_its_atom_put_in_its_element_eV": 16.6, "element_as": "hcp Hf (space group P6_3/mmc)", "change_of_net_moment_muB": 0.0}, "structure": {"cell": {"a": 5.775, "b": 5.808, "c": 8.176, "alpha": 89.99, "beta": 89.99, "gamma": 90}, "sites": [["Sr", "2i", 0.0059, 0.4725, 0.2493], ["Sr", "2i", 0.4941, 0.9727, 0.2493], ["Hf", "1a", 0, 0, 0], ["Hf", "1b", 0, 0, 0.5], ["Hf", "1e", 0.5, 0.5, 0], ["Zr", "1h", 0.5, 0.5, 0.5], ["O", "2i", 0.0701, 0.9843, 0.7501], ["O", "2i", 0.2139, 0.716, 0.4629], ["O", "2i", 0.2184, 0.7185, 0.0368], ["O", "2i", 0.2816, 0.2184, 0.0371], ["O", "2i", 0.284, 0.2142, 0.4627], ["O", "2i", 0.4291, 0.4836, 0.7511]], "relaxed_in": "r²SCAN", "starting_structure": "a guess, made by putting other elements into another crystal's structure, and relaxing or resizing it with learned potentials"}, "ground_state": {"method": "r²SCAN", "program": "dft", "energy_above_hull_meV_per_atom": 0, "magnetic_order": "none"}, "notes_on_the_results": {"notes": ["Of the sites that DFT relaxed, the cheapest is Hf2. With no atom moved, it would take 20.82 eV in a run without spin, and perhaps far less with spin.", "Relaxing moves the nearest atoms: 6 O by between 0.91 Å inwards and 0.21 Å outwards. That counts only the distance from the site, and the whole move is up to 1.82 Å. The distances that shorten by 0.4 Å or more, to under 3.6 Å, are 1 O–Sr from 3.19 to 2.61 Å, 2 O–O from 2.96 to 1.45 Å, 1 O–Sr from 3.42 to 2.94 Å, 1 O–Sr from 4.77 to 3.15 Å, 2 O–Sr from 5.03 to 3.53 Å, 1 O–Zr from 4.27 to 3.42 Å and 4 more, which may include new bonds.", "The crystal's gap in r²SCAN is 4.61 eV, and the vacancy leaves 4.0 electrons in it, about 0.5 eV above the valence band, and 2.0 empty states in it, about 4.0 eV above the valence band. Further filled levels lie up to about 0.3 eV above the valence band.", "A learned potential (PET-OMat) gave DFT its first guesses. It also pushed the atoms around this vacancy to look for other minima, and the lowest that it reached in that way led DFT to the form that counts. Such a search can miss a still lower one. 27 further starting structures for DFT had a new bond or two between the vacancy's anions, or one anion moved into the empty site. Those gave no clearly lower form. Also relaxed: Hf1 from a pushed guess, 0.02 eV higher (its largest move is O's 1.84 Å, its shortest new contact is O–O at 1.44 Å and its highest filled level lies about 0.6 eV above the valence band); Hf3 from a pushed guess, 0.03 eV higher (its largest move is O's 1.82 Å, its shortest new contact is O–O at 1.45 Å and its highest filled level lies about 0.6 eV above the valence band); Hf2 from a starting structure with bonded anions, 0.12 eV higher (its largest move is O's 1.75 Å, its shortest new contact is O–O at 1.45 Å and its highest filled level lies about 0.7 eV above the valence band); Hf3 from a starting structure with an anion in the empty site, 0.13 eV higher; Hf1 from a starting structure with an anion in the empty site, 0.17 eV higher; Hf3 from a starting structure with bonded anions, 0.19 eV higher; Hf2 from a starting structure with an anion in the empty site, 0.19 eV higher; Hf1 from a starting structure with bonded anions, 0.20 eV higher; Hf2 from a starting structure with bonded anions, 0.23 eV higher; Hf3 from a starting structure with bonded anions, 0.23 eV higher; Hf1 from a starting structure with bonded anions, 0.24 eV higher; Hf2 from a starting structure with an anion in the empty site, 0.25 eV higher; and 13 more."]}, "run_times": {"this_property": ["The learned potential PET-OMat, relaxations of a supercell with a vacancy (79 atoms, 3 defect positions): 2.1 min on 16 vCPUs (AMD EPYC).", "r²SCAN relaxation in a fixed cell, 37 runs (8 k-points): from 39 s (79 atoms, 11 steps) to 2.4 min (79 atoms, 19 steps) on 16 vCPUs (AMD EPYC), summing to 64 min.", "r²SCAN single point, 78 runs: from 15 s (20 atoms, 108 k-points) to 1.9 min (79 atoms, 3×3×3 k-mesh) on 16 vCPUs, summing to 67 min.", "r²SCAN single point (20 atoms, 32 k-points): 16 s on 4 vCPUs (AMD EPYC).", "Together these used 35 vCPU-hours.", "Its runs, timed or not, include those on the perfect crystal, but not any shared ones behind its element's energy."]}}